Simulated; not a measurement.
{"material": "SrPt2As2", "space_group": "P4/nmm (129)", "method": "Plane-wave PAW DFT in our DFT code, on a perfect, fully ordered crystal, which may really be disordered, or stable only at another pressure or temperature. The main method, r²SCAN, relaxed it at 0 K within its space group, and searched its primitive cell for a lower electronic or magnetic state. Its Fermi surface is in r²SCAN, PBEsol, LAK (the meta-GGA of Lebeda, Aschebrock and Kümmel), HSE06 and r²SCAN with spin–orbit coupling, all from that structure and any moments, with no further search. Spin–orbit coupling is left out unless it's named. The interpolated bands were cut into sheets at a row of energies, for a thermal mean at 295 K, and Chambers's formula was summed over the electrons' semiclassical orbits on them, without magnetic breakdown. Except in any section on phonons, the scattering isn't calculated. Every state is assumed to have either the same mean free path λ or the same relaxation time, whose size then cancels from the weak-field Hall coefficient. In r²SCAN, PBEsol and LAK the sheets are the program's coarser ones, since the run with the usual ones failed. The Hall tensors for assumed scattering in r²SCAN, PBEsol and LAK, at 295 K, and any bands' parts of them, come instead from further runs, in which our own code summed the weak-field limit of Chambers's formula over the sheets' triangles, with no orbits. Those sheets were cut at the usual accuracy, though in PBEsol and LAK without the program's optional refinement.", "definitions": "The Hall tensor R is that of E = (R B) × J, and is negative for electrons. Its mean is a third of its trace. The Hall density is 1/|eR|, from that mean, and counts the carriers only for a single round pocket. ρλ is the resistivity times an equal path, and its mean is that of the mean conductivity. The Hall mobility is the size of the mean R over the mean resistivity, so in an anisotropic metal it mixes directions. It's left out where the anisotropy is extreme, or puts it above the mobility for every choice of axes. The ballistic conductance is per area of the named plane. x lies along a, y in the plane of a and b, and z at right angles to both.", "tests": "Our tests, as shares of a Hall tensor's largest component (or of 0.5e-10 m³/C, if that is more), for assumed scattering: in the main method, finer meshes and sheets moved about 4,000 metals' tensors at 0 K by a median 0.3%, about one in 100 by over 10%, and the worst by 56%. Our own sum over the triangles stands in for the orbits where the usual sheets failed, where ρλ differs over tenfold between directions, or where the tensors at 0 and 295 K lie very far apart. In PBEsol, VASP with BoltzTraP2 repeated 131 cells of up to 8 atoms within a median 2.5% for equal paths and 5% for equal times, though a tenth were over about 20% off, and the worst 73%. The finer settings moved the mean transverse magnetoresistance at 100 T nm by a median 0.3% of itself and up to 20%, where it's over 0.001%. HSE06's k-mesh is twice as coarse as the others', and neither it nor the phonons' meshes were tested.", "lab_check": "Our Hall coefficients missed their lab check, which was fixed beforehand for equal paths. In 15 nonmagnetic compounds at room temperature, two of them silicides and none an aluminide, the main method's differed from the measured ones by a median 59%, with one sign wrong, and 5 of 14 elements' signs were wrong too. For equal times the compounds' differed by 57%, with no sign wrong. With the phonons' own scattering they differed by 39%, with no sign wrong, in the 14 that gave a value. Most of the measurements are of films or were read off figures, and three doubtful ones were left out. Other studies of three of our worst misses, which we looked for only afterwards, differ from those used by up to tenfold and lie nearer to ours, so these figures may overstate our errors up to twofold.", "doubts": ["Some of these results are doubtful; see the notes after them."], "with_the_phonons'_scattering": "Its phonons weren't calculated, so its stability is unchecked too.", "Hall_coefficient_at_295_K_for_assumed_scattering_1e-10_m3_C": {"r²SCAN": {"equal_mean_free_paths": {"field along a": 4.34, "field along c": -1.71, "mean": 2.33}, "equal_relaxation_times": {"field along a": 6.86, "field along c": -2.44, "mean": 3.76}}, "PBEsol": {"equal_mean_free_paths": {"field along a": 4.89, "field along c": -1.6, "mean": 2.73}, "equal_relaxation_times": {"field along a": 6.67, "field along c": -2.39, "mean": 3.65}}, "LAK": {"equal_mean_free_paths": {"field along a": 3.78, "field along c": -1.81, "mean": 1.92}, "equal_relaxation_times": {"field along a": 6.68, "field along c": -2.43, "mean": 3.64}}, "HSE06": {"equal_mean_free_paths": {"field along a": 3.93, "field along c": -1.64, "mean": 2.08}, "equal_relaxation_times": {"field along a": 6.35, "field along c": -2.3, "mean": 3.47}}, "r²SCAN with spin–orbit coupling": {"equal_mean_free_paths": {"field along a": 3.5, "field along c": -3.02, "mean": 1.33}, "equal_relaxation_times": {"field along a": 7.19, "field along c": -2.73, "mean": 3.88}}}, "its_mean_for_equal_paths": {"sign": "All 5 methods with a value have it positive, though they share that assumption.", "range_across_methods_1e-10_m3_C": 1.4, "as_percent_of_their_mean_size": 67.0}, "from_that_mean": {"r²SCAN": {"sign": "as of holes", "Hall_density_1e22_per_cm3": 2.68, "Hall_density_per_atom": 0.537, "Hall_mobility_for_each_nm_of_path_cm2_V_s": 1.47}, "PBEsol": {"sign": "as of holes", "Hall_density_1e22_per_cm3": 2.29, "Hall_density_per_atom": 0.458, "Hall_mobility_for_each_nm_of_path_cm2_V_s": 1.7}, "LAK": {"sign": "as of holes", "Hall_density_1e22_per_cm3": 3.25, "Hall_density_per_atom": 0.651, "Hall_mobility_for_each_nm_of_path_cm2_V_s": 1.24}, "HSE06": {"sign": "as of holes", "Hall_density_1e22_per_cm3": 3.01, "Hall_density_per_atom": 0.602, "Hall_mobility_for_each_nm_of_path_cm2_V_s": 1.31}, "r²SCAN with spin–orbit coupling": {"sign": "as of holes", "Hall_density_1e22_per_cm3": 4.69, "Hall_density_per_atom": 0.939, "Hall_mobility_for_each_nm_of_path_cm2_V_s": 0.754}}, "by_band_in_r²SCAN_for_equal_paths": {"about": "The bands near the Fermi level, upwards in energy, but for those with next to no part. Two that a screw axis sticks together on a face of the zone count as one.", "bands": [{"percent_of_the_conductivity": 0.1, "part_of_the_mean_Hall_coefficient_1e-10_m3_C": 0.062}, {"percent_of_the_conductivity": 61.5, "part_of_the_mean_Hall_coefficient_1e-10_m3_C": 4.24}, {"percent_of_the_conductivity": 38.4, "part_of_the_mean_Hall_coefficient_1e-10_m3_C": -1.98}]}, "magnetoresistance": {"about": "The rise of the resistivity in a field, in % and to no finer than 0.001, for equal paths. It depends only on the field times the path. A mean is over fields and currents along x, y and z. These values have no lab check.", "transverse_mean": {"r²SCAN": {"100 T nm": 2.3, "1000 T nm": 54.0}, "PBEsol": {"100 T nm": 2.2, "1000 T nm": 55.0}, "LAK": {"100 T nm": 2.5, "1000 T nm": 55.0}, "HSE06": {"100 T nm": 2.3, "1000 T nm": 51.0}, "r²SCAN with spin–orbit coupling": {"100 T nm": 1.7, "1000 T nm": 50.0}}, "longitudinal_mean": {"r²SCAN": {"100 T nm": 1.2, "1000 T nm": 16.0}, "PBEsol": {"100 T nm": 1.1, "1000 T nm": 15.0}, "LAK": {"100 T nm": 1.4, "1000 T nm": 19.0}, "HSE06": {"100 T nm": 1.2, "1000 T nm": 15.0}, "r²SCAN with spin–orbit coupling": {"100 T nm": 0.75, "1000 T nm": 12.0}}, "in_r²SCAN_at_100_T_nm": {"field along x": {"current along x": 0.92, "current along y": 1.4, "current along z": 3.4}, "field along y": {"current along x": 1.4, "current along y": 0.91, "current along z": 3.4}, "field along z": {"current along x": 2.0, "current along y": 2.0, "current along z": 1.8}}}, "Fermi_surface": {"r²SCAN": {"rho_lambda_1e-16_ohm_m2": {"along a": 12.0, "along c": 45.1, "mean": 15.9}, "mean_speed_1e5_m_s": 5.54, "ballistic_conductance_1e15_S_m2": {"(001)": 0.227, "(100)": 0.555, "(110)": 0.552, "(101)": 0.521, "(111)": 0.538}}, "PBEsol": {"rho_lambda_1e-16_ohm_m2": {"along a": 12.3, "along c": 42.1, "mean": 16.1}, "mean_speed_1e5_m_s": 5.21, "ballistic_conductance_1e15_S_m2": {"(001)": 0.236, "(100)": 0.545, "(110)": 0.54, "(101)": 0.514, "(111)": 0.528}}, "LAK": {"rho_lambda_1e-16_ohm_m2": {"along a": 11.6, "along c": 47.0, "mean": 15.5}, "mean_speed_1e5_m_s": 5.59, "ballistic_conductance_1e15_S_m2": {"(001)": 0.226, "(100)": 0.575, "(110)": 0.567, "(101)": 0.538, "(111)": 0.552}}, "HSE06": {"rho_lambda_1e-16_ohm_m2": {"along a": 12.0, "along c": 45.8, "mean": 15.9}, "mean_speed_1e5_m_s": 6.55, "ballistic_conductance_1e15_S_m2": {"(001)": 0.223, "(100)": 0.553, "(110)": 0.553, "(101)": 0.52, "(111)": 0.538}}, "r²SCAN with spin–orbit coupling": {"rho_lambda_1e-16_ohm_m2": {"along a": 13.3, "along c": 51.5, "mean": 17.6}, "mean_speed_1e5_m_s": 5.0, "ballistic_conductance_1e15_S_m2": {"(001)": 0.199, "(100)": 0.499, "(110)": 0.497, "(101)": 0.469, "(111)": 0.485}}}, "at_0_K": {"Hall_coefficient_1e-10_m3_C": {"r²SCAN": {"equal_mean_free_paths": {"field along a": 2.99, "field along c": -1.57, "mean": 1.47}, "equal_relaxation_times": {"field along a": 6.73, "field along c": -2.5, "mean": 3.65}}}, "largest_change_of_a_component_with_finer_meshes_and_sheets_in_r²SCAN": {"equal_mean_free_paths": {"1e-10_m3_C": 0.001, "percent_of_the_largest_component": 0.0}, "equal_relaxation_times": {"1e-10_m3_C": 0.012, "percent_of_the_largest_component": 0.2}}}, "copper_calculated_likewise": {"Hall_coefficient_at_295_K_1e-10_m3_C": {"with_the_phonons'_scattering": {"r²SCAN": -0.399, "PBEsol": -0.389, "RPBE": -0.477}, "equal_mean_free_paths": {"r²SCAN": -0.357, "PBEsol": -0.358, "LAK": -0.35, "HSE06": -0.375}, "equal_relaxation_times": {"r²SCAN": -0.452, "PBEsol": -0.453, "LAK": -0.444, "HSE06": -0.472}}, "transverse_magnetoresistance_at_100_T_nm_percent": {"r²SCAN": 0.027, "PBEsol": 0.027, "LAK": 0.027, "HSE06": 0.028}}, "structure_in_r²SCAN": {"conventional_cell": {"lengths_A": [4.5011, 4.5011, 9.8803], "angles_deg": [90.0, 90.0, 90.0]}, "primitive_vectors_A": [[4.5011, 0.0, 0.0], [0.0, 4.5011, 0.0], [0.0, 0.0, 9.8803]], "fractional_sites": [["Sr", 0.5, 0.0, 0.2516], ["Sr", 0.0, 0.5, 0.7484], ["Pt", 0.0, 0.0, 0.0], ["Pt", 0.5, 0.5, 0.0], ["Pt", 0.5, 0.0, 0.6175], ["Pt", 0.0, 0.5, 0.3825], ["As", 0.0, 0.0, 0.5], ["As", 0.5, 0.5, 0.5], ["As", 0.5, 0.0, 0.8714], ["As", 0.0, 0.5, 0.1286]]}, "notes_on_the_results": {"doubts": ["In HSE06 the program warned of a possible lower state, with a gap or unpaired spins, though true metals can get that warning too. None was searched for.", "In r²SCAN its ρλ differs 3.8-fold between directions, so a polycrystal's Hall coefficient can lie far from this mean."]}, "run_times": ["r²SCAN relaxation of the crystal, with a search for lower electronic states, in our DFT code (10 atoms): 339 s on 32 vCPUs (Intel Xeon).", "r²SCAN Fermi sheets at 295 K, with their orbits in a magnetic field, in our DFT code, in which at least one calculation stopped for want of memory: 41 s on 16 vCPUs (AMD EPYC).", "r²SCAN Fermi sheets at 295 K, with their orbits in a magnetic field, in our DFT code (10 atoms): 50 s on 16 vCPUs (AMD EPYC).", "r²SCAN Fermi sheets at 0 K, with their orbits in a magnetic field, in our DFT code, 2 runs (10 atoms): 58 to 97 s each on 16 vCPUs (Intel Xeon).", "PBEsol Fermi sheets at 295 K, with their orbits in a magnetic field, in our DFT code, in which at least one calculation stopped for want of memory: 145 s on 16 vCPUs (Intel Xeon).", "PBEsol Fermi sheets at 295 K, with their orbits in a magnetic field, in our DFT code (10 atoms): 38 s on 16 vCPUs (AMD EPYC).", "LAK Fermi sheets at 295 K, with their orbits in a magnetic field, in our DFT code, in which at least one calculation stopped for want of memory: 79 s on 16 vCPUs (AMD EPYC 9755).", "LAK Fermi sheets at 295 K, with their orbits in a magnetic field, in our DFT code (10 atoms): 42 s on 16 vCPUs (AMD EPYC).", "HSE06 Fermi sheets at 295 K, with their orbits in a magnetic field, in our DFT code (10 atoms): 267 s on 16 vCPUs (Intel Xeon).", "r²SCAN with spin–orbit coupling Fermi sheets at 295 K, with their orbits in a magnetic field, in our DFT code (10 atoms): 189 s on 16 vCPUs (AMD EPYC).", "r²SCAN Fermi sheets at 295 K, for the sum over their triangles, in our DFT code (10 atoms): 298 s on 16 vCPUs (Intel Xeon).", "PBEsol Fermi sheets at 295 K, for the sum over their triangles, in our DFT code (10 atoms): 38 s on 16 vCPUs (Intel Xeon).", "LAK Fermi sheets at 295 K, for the sum over their triangles, in our DFT code (10 atoms): 43 s on 16 vCPUs (Intel Xeon)."]}